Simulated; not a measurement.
{"formula": "MgRhIrO6", "space_group": "P-31c", "property": "Mössbauer parameters", "of": {"nucleus": "193Ir"}, "method": {"name": "r²SCAN", "program": "dft", "known_error": "These runs use the DFT code's usual PAW data, as the ground state did."}, "notes": ["The hyperfine field rests on the calculated magnetic order, leaves out its orbital and dipolar parts, which can be as large, and isn't given as a value. It has hardly been tested at this nucleus, and may be several times off.", "Spin–orbit coupling is left out, which can move the gradients at and beside Ir. In our tests it moved some heavy elements' by next to nothing, and Bi's in Bi₂Se₃ by over half.", "The gradients are those of the magnetic state, whose order, uneven filling of the orbitals or slight distortion can give a site a gradient or an asymmetry that the structure's symmetry forbids.", "The gradient at Ir depends on how its open d shell is filled, which spin–orbit coupling, left out here, can change. In our tests on four salts of Fe with nearly degenerate d orbitals, the splittings were mostly 1.6 to 3 times too large.", "The remaining notes are on the crystal's structure and ground state.", "Without a U, r²SCAN can turn an insulating oxide or halide with moments into a metal.", "The magnetic orders were compared without spin–orbit coupling, which is strong on Rh and Ir, and can change which is lowest.", "r²SCAN can give a metal moments that are too large, or that the real one lacks, and can choose the wrong order."], "structure": {"cell": {"a": 5.013, "c": 8.417}, "sites": [["Mg", "2c", "1/3", "2/3", 0.25], ["Rh", "2b", 0, 0, 0], ["Ir", "2d", "2/3", "1/3", 0.25], ["O", "12i", 0.0116, 0.3425, 0.6243]], "relaxed_in": "r²SCAN", "starting_structure": "a calculated one from the Alexandria database"}, "values": {"sites": {"Ir": {"isomer_shift_mm_per_s": 0.38, "quadrupole_splitting_mm_per_s": 2.07, "Vzz_1e21_V_per_m2": 13.4, "asymmetry": 0, "Vzz_axis": "along c", "contact_hyperfine_field_T": null}}}, "ground_state": {"method": "r²SCAN", "program": "dft", "energy_above_hull_meV_per_atom": 109, "magnetic_order": "ferromagnetic"}, "notes_on_the_results": {"notes": ["The parameters are for atoms at rest. Velocities are for the γ ray of 73 keV. The splitting has the sign of eQVzz, for the ground level's tabulated quadrupole moment Q of +751 mb (Stone, IAEA, INDC(NDS)-0833, 2021).", "At Ir the calculation gives a contact hyperfine field of −51.8 T, counted as positive along the crystal's net spin moment.", "By Löwdin's projections in the DFT code, Ir's d orbitals hold 6.71 electrons, and dxy + dx²−y² − (dxz + dyz)/2 − dz² is +0.09, with z along the axis of Vzz. These counts move charge from anions to cations, so they compare only between sites with like neighbours, and to about 0.03 electron. A positive imbalance makes Vzz more positive, but uneven p orbitals, which aren't counted, often outweigh it.", "The isomer shift is against Ir metal, from the density at the nucleus by a straight line that is fitted to the measured shifts of 7 sites. So few sites make the known error itself unsure, and five of them are complex ions, which we calculated in salts of our own choice."]}, "run_times": {"this_property": ["r²SCAN single point with electric field gradients (18 atoms, 1,296 k-points, spin-polarised): 1.8 min on 16 vCPUs (Intel Xeon).", "r²SCAN single point with electric field gradients on a coarser k-mesh as a check (18 atoms, 600 k-points, spin-polarised): 80 s on 4 vCPUs (Intel Xeon).", "r²SCAN single point (18 atoms, 600 k-points, spin-polarised): 33 s on 16 vCPUs (Intel Xeon).", "Together these used 42 vCPU-minutes."]}}